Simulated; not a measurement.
{"formula": "GdPd2Ge", "space_group": "Pnma", "property": "plasma frequency and Fermi velocity", "method": {"name": "r²SCAN", "program": "The DFT code and BoltzTraP2 26.3.1", "known_error": "In our tests on 28 metals, its plasma frequencies missed the measured ones by 13% in the median and were mostly too high, most of all in the magnets Fe and FeSn, at 1.7 and 2.6 times the measured."}, "notes": ["BoltzTraP2 interpolated the bands from 819 irreducible k-points. The sums over the Fermi surface are at 300 K, without spin–orbit coupling. The plasma frequency is Drude's, unscreened. All electrons are taken to have one mean free path λ, which isn't calculated. Correlations that make electrons heavier are left out.", "These are the figures of the magnetic order that is given, and can change much with that order.", "The remaining notes are on the crystal's structure and ground state.", "r²SCAN can choose the wrong magnetic order in a metal."], "caution": "The crystal's structure or ground state is in some doubt; see the notes after the results.", "values": {"plasma_frequency_eV": 2.37, "rms_fermi_velocity_1e5_m_per_s": 3.15, "resistivity_times_mean_free_path_1e-16_ohm_m2": 30.4, "lowest_plasma_frequency_eV": 1.81, "highest_plasma_frequency_eV": 2.79, "resistivity_times_mean_free_path_along_best_axis_1e-16_ohm_m2": 22.5, "resistivity_times_mean_free_path_along_worst_axis_1e-16_ohm_m2": 48.9, "spin_polarisation_of_current_percent": 4}, "structure": {"cell": {"a": 7.49, "b": 7.039, "c": 5.616}, "sites": [["Gd", "4c", 0.032, 0.25, 0.1479], ["Pd", "8d", 0.1791, 0.0517, 0.5885], ["Ge", "4c", 0.3791, 0.25, 0.8514]], "relaxed_in": "r²SCAN", "starting_structure": "a calculated one from the Open Quantum Materials Database"}, "ground_state": {"method": "r²SCAN", "program": "dft", "energy_above_hull_meV_per_atom": 0, "magnetic_order": "ferromagnetic", "kind_of_order_is_decided_in_this_method": false}, "notes_on_the_results": {"notes": ["The plasma frequency is 2.79 eV along b, 2.39 along a and 1.81 along c, with a root mean square of 2.37.", "The resistivity times λ is 22.5 × 10⁻¹⁶ Ω m² along b, 29.6 along a and 48.9 along c, with a harmonic mean of 30.4.", "The mean plasma frequency is 1.71 eV for the majority spin and 1.64 eV for the minority spin, which add in squares. In these sums the two spins have 0.24 and 0.15 states per eV and atom, with root-mean-square velocities of 2.91 and 3.50 × 10⁵ m/s. With one relaxation time, the current's spin polarisation is 4%, in favour of the majority spin.", "The remaining notes are on the crystal's structure and ground state.", "The magnetic order is undecided, since the lowest states are too close to rank with confidence."]}, "run_times": {"this_property": ["r²SCAN single point with band energies, 14 runs (16 atoms, 360 k-points, spin-polarised): from 38 s to 81 s (both of those: bands at 205 k-points) on 16 vCPUs, summing to 15 min.", "BoltzTraP2, band interpolation and Boltzmann transport, 4 runs (16 atoms): from 3 s (13 bands, 325 irreducible k-points) to 6 s (13 bands, 819 irreducible k-points) on 4 vCPUs, summing to 19 s.", "Together these used 3.9 vCPU-hours."]}}